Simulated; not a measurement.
{"formula": "Mg4CdTe5", "space_group": "P3m1", "property": "surface energy and band edges", "of": {"face": "(1 0 -1 0)", "terminations": ["Mg5Te5, with Mg3Cd2Te5 at 1.32 Å beneath it as cut", "Mg3Cd2Te5, with Mg5Te5 at 1.32 Å beneath it as cut"]}, "method": {"name": "r²SCAN+rVV10 on a slab, with HSE06 for the band edges that are marked so", "program": "dft", "known_error": "In our tests on ten faces, ionisation energies were on average 0.4 eV off in HSE06 and 0.8 in r²SCAN, and up to 1.1 and 1.7 too low (MgO), and seven faces' affinities 0.3 and 0.4 eV off on average, and up to 0.9 and 1.2; the surface energy is untested."}, "notes": ["The cut breaks 4.7 Mg–Te (2.78 to 2.79 Å) and 1.2 Cd–Te (2.82 Å) bonds per nm², for the two new faces together.", "The slab's two sides differ, so its energy and stress are their means, and any pair of numbers is in the order of the terminations.", "The slab is bare and stoichiometric. A learned potential (PET-OMat) chose its cut and starting positions, from which r²SCAN+rVV10 relaxed it, with its middle held. A reconstruction may have been missed.", "The remaining notes are on the crystal's structure and ground state.", "The gap in r²SCAN+rVV10 is typically 20 to 30% too narrow, by our tests.", "With spin–orbit coupling a gap in r²SCAN+rVV10 is usually too narrow, so it needn't be nearer the real one than the gap without."], "caution": "The crystal's structure or ground state is in some doubt; see the notes after the results.", "structure": {"cell": {"a": 4.57, "c": 37.234}, "sites": [["Mg", "1a", 0, 0, 0], ["Mg", "1a", 0, 0, 0.199], ["Mg", "1a", 0, 0, 0.3981], ["Mg", "1a", 0, 0, 0.5997], ["Mg", "1a", 0, 0, 0.8012], ["Mg", "1b", "1/3", "2/3", 0.0995], ["Mg", "1b", "1/3", "2/3", 0.2986], ["Mg", "1b", "1/3", "2/3", 0.9005], ["Cd", "1b", "1/3", "2/3", 0.498], ["Cd", "1b", "1/3", "2/3", 0.6995], ["Te", "1a", 0, 0, 0.124], ["Te", "1a", 0, 0, 0.323], ["Te", "1a", 0, 0, 0.5247], ["Te", "1a", 0, 0, 0.7261], ["Te", "1a", 0, 0, 0.925], ["Te", "1b", "1/3", "2/3", 0.0245], ["Te", "1b", "1/3", "2/3", 0.2235], ["Te", "1b", "1/3", "2/3", 0.4221], ["Te", "1b", "1/3", "2/3", 0.6236], ["Te", "1b", "1/3", "2/3", 0.8254]], "relaxed_in": "r²SCAN+rVV10", "starting_structure": "a calculated one from the Alexandria database", "slab": {"atoms": 100, "thickness_A": 19.8, "surface_cell": {"a": 4.57, "b": 37.23, "gamma": 90.0}}}, "values": {"mean_surface_energy_J_per_m2": 0.41, "ionisation_energy_eV": [5.81, 5.86], "electron_affinity_eV": [3.68, 3.73], "ionisation_energy_hse06_eV": [6.04, 6.08], "electron_affinity_hse06_eV": [3.54, 3.58], "mean_tensile_surface_stress_averaged_over_directions_N_per_m": 0.1, "outer_atoms_move_out_from_slab_middle_A": [{"Mg": -0.65, "Te": {"least": 0.18, "greatest": 0.31}}, {"Mg": -0.66, "Cd": -0.68, "Te": 0.19}]}, "ground_state": {"method": "r²SCAN+rVV10", "program": "dft", "energy_above_hull_meV_per_atom": 1, "magnetic_order": "none"}, "notes_on_the_results": {"notes": ["The values leave out spin–orbit coupling, which takes the crystal's gap from 2.13 to 1.87 eV, and can move both band edges.", "The remaining notes are on the crystal's structure and ground state.", "The ground state's band edges weren't searched for again with spin–orbit coupling, so its gap with that may be too wide."]}, "run_times": {"this_property": ["The learned potential PET-OMat, first guess at the structure, which DFT may not use (20 atoms): 11 s on 4 vCPUs (AMD EPYC).", "The learned potential PET-OMat, screening and relaxations of candidate slabs, 4 runs (at most 128 atoms): from 51 s (1 face) to 11 min (15 faces) on 16 vCPUs, summing to 16 min.", "r²SCAN+rVV10 single point, 11 runs: from 27 s (60 atoms, 3 k-points, cell with vacuum) to 9.0 min (100 atoms, 24 k-points, cell with vacuum) on 16 vCPUs (AMD EPYC), summing to 38 min.", "r²SCAN+rVV10 single point, 2 runs (20 atoms, 35 k-points): 56 to 81 s each on 4 vCPUs (AMD EPYC).", "r²SCAN+rVV10 single point, 3 runs (20 atoms): from 36 s (33 k-points) to 1.9 min (63 k-points) on 4 vCPUs, summing to 3.2 min.", "r²SCAN+rVV10 single point (60 atoms, 5 k-points, cell with vacuum): 5 s on one H100 GPU.", "r²SCAN+rVV10 single point, 2 runs (cell with vacuum): 74 s (60 atoms, 7 k-points) and 78 s (100 atoms, 3 k-points) on 16 vCPUs (AMD EPYC).", "r²SCAN+rVV10 relaxation in a fixed cell, 2 runs (cell with vacuum): 69 s (60 atoms, 4 k-points, 5 steps) and 3.0 min (100 atoms, 3 k-points, 4 steps) on 16 vCPUs (AMD EPYC).", "r²SCAN+rVV10 relaxation in a fixed cell (60 atoms, 4 k-points, cell with vacuum, 7 steps): 8 s on one H100 GPU.", "r²SCAN+rVV10 relaxation in a fixed cell, 2 runs (cell with vacuum): 2.9 min (100 atoms, 4 k-points, 5 steps) and 3.9 min (160 atoms, 3 k-points, 4 steps) on 16 vCPUs (AMD EPYC).", "r²SCAN+rVV10 single point with band energies, 2 runs (cell with vacuum): 6.0 min (100 atoms, 5 k-points, bands at 13 k-points) and 13 min (160 atoms, 3 k-points, bands at 11 k-points) on 16 vCPUs (AMD EPYC).", "r²SCAN+rVV10 single point with band energies (20 atoms, 25 k-points, bands at 1 k-point): 21 s on 4 vCPUs (AMD EPYC).", "HSE06 single point (20 atoms, 25 k-points): 45 s on 16 vCPUs (Intel Xeon).", "HSE06 single point, 2 runs (cell with vacuum): 3.5 min (60 atoms, 3 k-points) and 7.5 min (100 atoms, 2 k-points) on 16 vCPUs (AMD EPYC).", "Together these used 27 vCPU-hours and 13 s of an H100.", "These runs were for 4 cuts of its faces together."]}}